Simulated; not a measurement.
{"material": "amorphous SiO₂/largely crystalline HfO₂ with an oxide layer of 50% Ga and 50% Sc, at 3.6×10¹⁴ cations/cm²", "family": "thinner and thicker dipole layers between amorphous silica and largely crystalline hafnia", "design": {"dopant": "Sc", "codopant": "Ga", "share": 50, "cations": 4}, "added_cations_1e14_per_cm2": {"Ga": 1.81, "Sc": 1.81}, "method": "Learned potentials made this structure. NEP89 quenched the two films, and PET-MAD relaxed them, and then, with every mass set to 25 u, melted the middle of the stack at 5000 K, held it at 3200 K for 4.5 ps, cooled it to 1400 K in 9 ps and then to 100 K, and relaxed it. r²SCAN at 500 eV (PAW, Γ point, dipole correction) then relaxed it for up to 12 steps, towards 0.12 eV/Å. Atoms tagged 0 stayed where the potentials put them, and those tagged 2 moved as one body. The undoped stacks' and crystalline oxides' values were calculated beforehand in the DFT code, with the same PAW files. A threshold shift is the vacuum step of a blank, which is the same stack with a layer of HfO₂, less this stack's. The blank's layer has as many cations as this one. What HSE06 adds to the blank is taken from a blank with eight. No cell was tested for whether bonds still join the silica to the hafnia.", "check_against_measurements": "At this dose the method failed its check. With La, Al and Y, mean shifts from the blank were 0.165 V off, where predicting no shift gives 0.166, though the three came out in the measured order. From the stack with no layer, which wasn't the check's zero, they were 0.05 V off. The measured values were interpolated or scaled from other doses, and the other elements and quantities are unchecked at this one. No measured shift was compared for Ga. Measured with Sc alone, in other stacks: −0.05 V for a whole film of its oxide, with fixed charge taken out (Adachi et al., ECS Transactions 11(4), 157, 2007).", "limits": "There is no silicon channel, gate metal or fixed charge, and the layer was put at the interface by hand. The potentials have no explicit long-range electrostatics. PET-MAD's energies favour large dipoles more than r²SCAN's do, so it probably exaggerates differences between layers. The slab's free faces can set its gap. The melt's height is fixed by an assumed volume for each oxide, which the added thickness mostly repeats.", "note": "This is one small glass. Its step scatters from glass to glass by 0.6 to 1.2 V, depending on the layer, so only the mean of many is a prediction. A state's shares are as the DFT code divides it among the atoms, and another division would give other shares.", "zero_of_the_shifts": "The blank only adds HfO₂ to HfO₂, which should shift nothing, yet its vacuum step lies 0.21 ± 0.05 V from that of the stack with no layer, for an unknown cause. So the zero of these shifts is unsure by about that much, and those from the blank were mostly more negative than the measured ones. This layer's mean shift is negative from the blank and positive from the stack with no layer, so the calculation doesn't show which way it moves a threshold.", "threshold_shift_of_all_cells_V": {"mean": -0.055, "standard_error": 0.077, "cells": 127, "mean_from_the_stack_with_no_layer": 0.153}, "r2SCAN": {"vacuum_step_hafnia_less_silica_eV": -1.601, "slab_gap_eV": 4.087, "highest_filled_state_shares": {"Si": 0.0, "O": 0.94, "Hf": 0.05, "Sc": 0.0, "Ga": 0.01}, "lowest_empty_state_shares": {"Si": 0.0, "O": 0.43, "Hf": 0.54, "Sc": 0.01, "Ga": 0.02}, "threshold_shift_V": -0.372, "largest_force_left_eV_per_angstrom": 0.077, "dopants": {"Ga": {"effective_coordination_number": 3.86, "oxygen_bond_angstrom": 1.87, "share_of_its_oxygens_on_Si": 0.38, "share_of_its_oxygens_on_Hf": 0.75}, "Sc": {"effective_coordination_number": 4.95, "oxygen_bond_angstrom": 2.05, "share_of_its_oxygens_on_Si": 0.3, "share_of_its_oxygens_on_Hf": 0.9}}, "Si_O_Si_bridges": 41, "oxygens_on_one_Si": 14, "O_O_bonds": 0}, "structure_from_the_learned_potentials": {"cell_angstrom": [10.5, 10.5, 27.0], "elements": "Si O O O O O Si Si Si O O Si O O O O Si O Si O O Si Si O O O Si O O Si O O Si Si O Si O Si O O Si Si Si O O O O O Si O O O O O O O O O Si O O O Si O Si O Si O O O Si O Hf Hf Hf O O O O O O O O O O O O Hf Hf Hf O O Hf Hf Hf O Hf Hf O Hf Hf O O O O O Hf O O O Hf Hf O Hf O O O Hf O Hf O O O O O O O O Hf O O O O O O Hf Hf Hf O Hf O O O O O Sc Ga O O O O O Ga Sc", "tags": "1110001011101001010110000001010001111000110010010101001010110110100101012222112221122111111211222121212111221111211122122111122222122121222111221111111111", "positions_angstrom": [[0.383, 7.615, 11.419], [9.329, 5.07, 9.58], [5.933, 9.028, 9.865], [1.648, 9.165, 5.459], [3.771, 7.743, 5.081], [7.476, 1.032, 5.722], [3.858, 0.564, 12.021], [8.667, 5.42, 8.135], [9.134, 3.057, 15.174], [0.344, 9.833, 13.78], [5.71, 3.747, 10.945], [5.131, 8.196, 5.868], [1.608, 8.597, 11.772], [7.151, 5.95, 8.015], [3.136, 3.356, 7.025], [4.23, 3.705, 13.191], [9.757, 3.975, 6.113], [0.912, 6.538, 10.362], [4.71, 3.02, 6.997], [3.978, 1.842, 11.014], [1.538, 4.308, 9.221], [0.182, 9.459, 6.075], [2.316, 7.725, 5.778], [6.136, 0.165, 7.744], [9.752, 8.157, 5.738], [8.655, 4.036, 7.302], [6.038, 0.501, 6.185], [3.809, 9.802, 11.033], [9.465, 2.635, 5.308], [0.376, 5.018, 10.147], [4.958, 1.707, 6.059], [1.26, 6.576, 5.358], [10.224, 6.617, 5.923], [4.653, 8.497, 10.685], [5.125, 0.34, 13.052], [5.243, 2.431, 10.13], [10.341, 7.073, 12.876], [5.891, 5.716, 7.027], [1.317, 1.88, 8.326], [0.708, 3.971, 6.83], [6.6, 10.36, 9.25], [5.704, 3.97, 12.595], [0.189, 0.71, 8.485], [9.818, 6.382, 7.494], [8.639, 10.408, 12.015], [0.458, 9.828, 7.651], [9.933, 0.17, 5.359], [6.328, 1.184, 10.201], [9.016, 1.282, 6.076], [0.27, 4.418, 11.625], [6.062, 6.858, 5.852], [10.446, 0.416, 10.051], [9.345, 1.273, 7.696], [4.539, 5.926, 7.918], [3.708, 7.571, 9.765], [2.402, 7.455, 7.388], [6.135, 5.489, 12.984], [9.585, 5.311, 5.185], [1.818, 9.372, 13.163], [9.176, 1.774, 14.158], [4.741, 8.423, 7.439], [5.087, 7.689, 11.996], [6.161, 7.085, 13.051], [5.104, 2.772, 8.541], [9.219, 9.97, 10.574], [5.697, 9.625, 5.362], [1.774, 3.389, 7.895], [9.689, 8.444, 10.731], [5.662, 4.224, 6.427], [6.781, 2.936, 13.173], [3.788, 7.325, 8.195], [8.162, 10.036, 9.364], [4.456, 4.698, 21.479], [7.957, 9.95, 21.497], [6.206, 2.034, 20.382], [7.956, 0.918, 20.105], [9.313, 9.989, 17.542], [2.708, 1.739, 14.936], [6.208, 8.656, 21.866], [4.458, 3.445, 19.894], [7.96, 8.7, 19.912], [5.691, 7.663, 14.548], [4.012, 7.467, 16.723], [6.204, 5.845, 21.912], [6.203, 0.599, 21.918], [4.592, 10.1, 16.012], [6.714, 9.925, 17.607], [3.132, 3.754, 14.801], [4.743, 9.068, 17.764], [5.715, 6.291, 16.455], [2.089, 5.71, 14.497], [4.456, 0.918, 20.097], [0.834, 1.315, 14.572], [0.785, 9.24, 17.7], [4.456, 9.952, 21.494], [0.956, 0.919, 20.098], [0.956, 4.699, 21.484], [7.806, 4.279, 17.886], [4.459, 8.698, 19.91], [7.952, 1.033, 17.681], [7.955, 4.698, 21.482], [1.136, 0.29, 16.3], [2.706, 0.602, 21.915], [7.695, 6.038, 16.791], [9.808, 7.609, 18.356], [4.535, 4.956, 15.735], [2.708, 7.288, 20.391], [9.703, 3.406, 21.857], [9.256, 4.5, 14.494], [6.155, 7.553, 18.177], [4.13, 3.736, 17.724], [0.379, 5.061, 13.489], [9.709, 8.658, 21.868], [8.17, 8.212, 17.501], [9.623, 2.048, 18.351], [1.224, 7.838, 16.511], [7.957, 6.173, 20.099], [9.706, 2.037, 20.386], [2.845, 9.746, 18.034], [9.708, 7.289, 20.392], [2.708, 5.847, 21.912], [4.424, 2.504, 16.339], [7.293, 10.097, 14.346], [9.745, 4.71, 17.953], [2.634, 2.215, 18.297], [2.708, 3.406, 21.85], [0.952, 3.446, 19.9], [9.708, 0.601, 21.919], [2.706, 2.035, 20.38], [7.956, 3.446, 19.897], [1.278, 3.307, 13.823], [9.706, 5.846, 21.912], [0.958, 6.171, 20.098], [2.325, 4.377, 16.995], [0.957, 8.697, 19.91], [8.874, 8.798, 13.784], [0.956, 9.953, 21.493], [6.207, 7.289, 20.39], [6.205, 3.404, 21.851], [0.702, 3.454, 17.795], [5.811, 4.88, 17.987], [7.972, 2.856, 16.32], [4.458, 6.171, 20.093], [2.706, 8.659, 21.864], [0.049, 2.722, 15.978], [7.406, 1.131, 13.059], [5.477, 9.629, 14.508], [7.62, 7.673, 12.78], [2.81, 8.624, 14.168], [2.398, 0.398, 12.797], [6.483, 2.237, 18.336], [8.712, 8.198, 15.571], [2.55, 7.273, 15.445], [3.11, 0.904, 16.694]]}, "structure_after_r2SCAN": {"cell_angstrom": [10.5, 10.5, 27.0], "elements": "Si O O O O O Si Si Si O O Si O O O O Si O Si O O Si Si O O O Si O O Si O O Si Si O Si O Si O O Si Si Si O O O O O Si O O O O O O O O O Si O O O Si O Si O Si O O O Si O Hf Hf Hf O O O O O O O O O O O O Hf Hf Hf O O Hf Hf Hf O Hf Hf O Hf Hf O O O O O Hf O O O Hf Hf O Hf O O O Hf O Hf O O O O O O O O Hf O O O O O O Hf Hf Hf O Hf O O O O O Sc Ga O O O O O Ga Sc", "tags": "1110001011101001010110000001010001111000110010010101001010110110100101012222112221122111111211222121212111221111211122122111122222122121222111221111111111", "positions_angstrom": [[0.408, 7.655, 11.358], [9.333, 5.076, 9.573], [5.95, 9.038, 9.854], [1.648, 9.165, 5.459], [3.771, 7.743, 5.081], [7.476, 1.032, 5.722], [3.886, 0.615, 11.976], [8.667, 5.42, 8.135], [9.186, 3.114, 15.085], [0.383, 9.884, 13.7], [5.787, 3.775, 10.906], [5.131, 8.196, 5.868], [1.628, 8.654, 11.685], [7.151, 5.95, 8.015], [3.136, 3.356, 7.025], [4.273, 3.827, 13.111], [9.757, 3.975, 6.113], [0.922, 6.569, 10.304], [4.71, 3.02, 6.997], [4.0, 1.902, 10.99], [1.547, 4.321, 9.208], [0.182, 9.459, 6.075], [2.316, 7.725, 5.778], [6.136, 0.165, 7.744], [9.752, 8.157, 5.738], [8.655, 4.036, 7.302], [6.038, 0.501, 6.185], [3.827, 9.858, 10.98], [9.465, 2.635, 5.308], [0.386, 5.045, 10.119], [4.958, 1.707, 6.059], [1.26, 6.576, 5.358], [10.224, 6.617, 5.923], [4.656, 8.534, 10.665], [5.152, 0.398, 12.997], [5.278, 2.46, 10.121], [10.382, 7.135, 12.824], [5.891, 5.716, 7.027], [1.317, 1.88, 8.326], [0.708, 3.971, 6.83], [6.609, 10.374, 9.245], [5.762, 4.043, 12.548], [0.189, 0.71, 8.485], [9.818, 6.382, 7.494], [8.656, 10.446, 11.976], [0.458, 9.828, 7.651], [9.933, 0.17, 5.359], [6.346, 1.198, 10.198], [9.016, 1.282, 6.076], [0.278, 4.467, 11.601], [6.062, 6.858, 5.852], [10.455, 0.433, 10.049], [9.345, 1.273, 7.696], [4.539, 5.926, 7.918], [3.714, 7.59, 9.762], [2.402, 7.455, 7.388], [6.227, 5.558, 12.905], [9.585, 5.311, 5.185], [1.845, 9.416, 13.083], [9.224, 1.84, 14.058], [4.741, 8.423, 7.439], [5.089, 7.75, 11.991], [6.217, 7.153, 12.989], [5.104, 2.772, 8.541], [9.224, 9.987, 10.542], [5.697, 9.625, 5.362], [1.774, 3.389, 7.895], [9.697, 8.464, 10.68], [5.662, 4.224, 6.427], [6.808, 3.006, 13.175], [3.788, 7.325, 8.195], [8.172, 10.05, 9.333], [4.538, 4.82, 21.385], [8.038, 10.073, 21.403], [6.287, 2.156, 20.288], [8.038, 1.041, 20.011], [9.373, 10.094, 17.436], [2.748, 1.843, 14.861], [6.289, 8.778, 21.772], [4.539, 3.567, 19.8], [8.041, 8.822, 19.818], [5.772, 7.723, 14.496], [4.08, 7.518, 16.651], [6.285, 5.968, 21.818], [6.284, 0.722, 21.824], [4.637, 10.15, 15.917], [6.768, 10.018, 17.512], [3.176, 3.855, 14.728], [4.804, 9.141, 17.67], [5.796, 6.355, 16.385], [2.153, 5.797, 14.408], [4.538, 1.04, 20.003], [0.898, 1.383, 14.473], [0.852, 9.327, 17.602], [4.537, 10.074, 21.4], [1.037, 1.041, 20.004], [1.037, 4.822, 21.39], [7.92, 4.373, 17.794], [4.54, 8.82, 19.816], [8.013, 1.117, 17.616], [8.036, 4.82, 21.388], [1.193, 0.361, 16.202], [2.787, 0.724, 21.821], [7.785, 6.134, 16.718], [9.882, 7.728, 18.26], [4.628, 5.004, 15.672], [2.789, 7.41, 20.297], [9.784, 3.528, 21.764], [9.299, 4.57, 14.431], [6.228, 7.642, 18.089], [4.264, 3.769, 17.606], [0.423, 5.132, 13.445], [9.79, 8.781, 21.774], [8.234, 8.309, 17.411], [9.692, 2.16, 18.262], [1.308, 7.923, 16.426], [8.038, 6.296, 20.005], [9.787, 2.159, 20.292], [2.908, 9.825, 17.943], [9.789, 7.411, 20.298], [2.789, 5.969, 21.818], [4.538, 2.521, 16.24], [7.338, 10.174, 14.281], [9.862, 4.802, 17.841], [2.719, 2.303, 18.202], [2.789, 3.529, 21.756], [1.033, 3.568, 19.806], [9.789, 0.724, 21.825], [2.788, 2.157, 20.286], [8.037, 3.568, 19.803], [1.322, 3.391, 13.746], [9.787, 5.969, 21.818], [1.039, 6.293, 20.004], [2.422, 4.398, 16.84], [1.038, 8.819, 19.816], [8.926, 8.865, 13.699], [1.038, 10.075, 21.399], [6.288, 7.411, 20.296], [6.286, 3.526, 21.757], [0.79, 3.523, 17.684], [5.914, 4.957, 17.905], [8.036, 2.933, 16.24], [4.539, 6.293, 20.0], [2.788, 8.781, 21.77], [0.1, 2.777, 15.884], [7.451, 1.21, 13.008], [5.538, 9.689, 14.428], [7.658, 7.76, 12.685], [2.859, 8.675, 14.069], [2.421, 0.452, 12.744], [6.539, 2.34, 18.247], [8.773, 8.286, 15.483], [2.627, 7.34, 15.362], [3.172, 0.974, 16.59]]}, "run_times": ["melt and quench of 2 cells with the learned potential PET-MAD, 64 runs (154 atoms): 1,962 to 5,348 s each on 4 vCPUs (AMD EPYC, Intel Xeon).", "r²SCAN relaxation, 128 runs (154 atoms): 89 to 797 s each on 16 vCPUs (AMD EPYC, Intel Xeon).", "HSE06 single point, 4 runs (154 atoms): 390 to 873 s each on 16 vCPUs (AMD EPYC, Intel Xeon)."]}